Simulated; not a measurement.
{"formula": "Y2Co17C", "space_group": "C2/m", "property": "orbital make-up of the electronic states", "method": {"name": "r²SCAN, with Löwdin's projections of the states", "program": "our DFT code", "known_error": "In our tests on 61 crystals, our DFT code and VASP agreed within 0.05 eV on a centre and 1 point on a share nine times in ten, but another choice of orbitals often changes a share by 10 to 60% of itself, and typically moves a centre by 0.1 eV, or by 0.3 for an early metal's d and 0.7 for a metal's p."}, "notes": ["Our DFT code projects the states on free atoms' orbitals, made orthogonal by Löwdin's method, and our own script averages over energy, so counts and shares are approximate.", "A shell's centre is the mean energy of the middle 80% of its filled states, over all its element's atoms, and its marks are the means around their 10% and 90% points. Its count includes its share of the bonds, so a formally empty shell has one too.", "Energies are from the Fermi level, and states are counted down to −12 eV, or −17 for Y 4d and C 2p. A shell may have gaps between its marks, so its centre is a mean and needn't be a level. Weight in a distant band can pull a mark far out, and the centre too.", "Densities of states are of both spins, and are converged to about 5%, except beside narrow peaks and in dips. Those at the Fermi level are averaged over about 0.1 eV, so beside a steep edge they take in its tail.", "The rest of the states lies in shells that aren't named, such as most elements' outer s, or in no orbital, as between the atoms. Most metals' empty p shells aren't projected on, so their neighbours' counts and shares take in part of that weight.", "The d shell of Y is wide enough to take in part of the neighbours' states, so its weight in the filled states and at the Fermi level can be too high.", "The remaining notes are on the crystal's structure and ground state.", "r²SCAN puts the magnetic metals Cr, Fe and Co too low in energy beside many of their compounds, so one that has been made can seem unstable, most of all where that element is among its competing phases.", "r²SCAN can give a metal moments that are too large, or that the real one lacks, and can choose the wrong order."], "structure": {"cell": {"a": 9.454, "b": 8.436, "c": 6.216, "beta": 99.2}, "sites": [["Y", "4i", 0.3415, 0, 0.1476], ["Co", "2a", 0, 0, 0], ["Co", "4f", 0.25, 0.25, 0.5], ["Co", "4h", 0, 0.279, 0.5], ["Co", "4i", 0.0938, 0, 0.4041], ["Co", "4i", 0.344, 0, 0.65], ["Co", "8j", 0.0981, 0.2435, 0.1531], ["Co", "8j", 0.1438, 0.1429, 0.7897], ["C", "2d", 0, 0.5, 0.5]], "relaxed_in": "r²SCAN", "starting_structure": "a calculated one from the Materials Project"}, "values": {"filled_shells": {"Y 4d": {"electrons_per_atom": 2.3, "centre_eV": -2.88, "lower_mark_eV": -6.1, "upper_mark_eV": -0.6}, "Co 3d": {"electrons_per_atom": 7.7, "centre_eV": -2.89, "lower_mark_eV": -4.9, "upper_mark_eV": -1.0}, "C 2p": {"electrons_per_atom": 3.5, "centre_eV": -4.84, "lower_mark_eV": -6.9, "upper_mark_eV": -1.1}}, "states_at_the_fermi_level_per_eV_per_atom": 0.78, "mean_states_per_eV_per_atom_in_ranges_from_the_fermi_level": {"−1.5 to 0 eV": 0.81, "−0.3 to 0 eV": 0.79, "0 to 0.3 eV": 0.94, "0 to 1.5 eV": 1.09}, "shares_at_the_fermi_level_percent": {"Co 3d": 82, "Y 4d": 5, "C 2p": 2, "the rest": 10}, "states_at_the_fermi_level_per_eV_per_atom_of_its_element": {"Y 4d": 0.43, "Co 3d": 0.75, "C 2p": 0.33}}, "ground_state": {"method": "r²SCAN", "program": "our DFT code", "energy_above_hull_meV_per_atom": 54, "magnetic_order": "ferromagnetic"}, "notes_on_the_results": {"notes": ["Within 1.5 eV of the Fermi level the density of states, per eV and atom and averaged over about 0.1 eV, is highest (1.40) at +0.80 eV. It stays above half of that from −1.08 to +1.43 eV. Within 1.5 eV of the Fermi level it is lowest (0.65) at the upper end of that range."]}, "run_times": {"this_property": ["Our DFT code, r²SCAN single point with density of states (20 atoms, 6×6×6 k-mesh, 11×11×11 k-mesh for the density of states, spin-polarised): 2.9 min on 16 vCPUs (AMD EPYC)."]}}